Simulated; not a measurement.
{"formula": "SrCuF6", "space_group": "R-3m", "property": "surface energy and work function", "of": {"face": "(1 0 -1 1)", "termination": "half a plane of Sr, with 2 F at 0.98 Å beneath it as cut"}, "method": {"name": "r²SCAN on a slab", "program": "dft", "known_error": "In our r²SCAN tests on four faces of Fe and Ni, work functions were 0.25 to 1.0 eV too low, and Fe's mean surface energy matched measurement; other magnets' are untested."}, "notes": ["The slab was started in the crystal's magnetic order, and no other was tried at the face.", "The surface stress is rough: in our test on one face of a metal, it went from 0.8 to 1.9 N/m with the mesh and the thickness.", "The moments are sizes, for each element's outermost atoms, however deep those lie. Each is within a sphere whose radius is about 0.4 of its atom's shortest bond, so a change in that bond at the face changes the value by that alone.", "The cut leaves half of one plane on each side, and a face that ends in a whole plane can have very different values.", "The cut breaks 27.7 Sr–F (2.63 to 2.69 Å) bonds per nm², for the two new faces together.", "The slab is bare and stoichiometric. A learned potential (PET-OMat) chose its cut and starting positions, from which r²SCAN relaxed it. A reconstruction may have been missed, and no other thickness was tried.", "The remaining notes are on the crystal's structure and ground state.", "Without a U, r²SCAN can turn an insulating oxide or halide with moments into a metal.", "r²SCAN can give a metal moments that are too large, or that the real one lacks, and can choose the wrong order."], "caution": "The crystal's structure or ground state is in some doubt; see the notes after the results.", "values": {"surface_energy_J_per_m2": 0.65, "work_function_eV": 6.73, "tensile_surface_stress_averaged_over_directions_N_per_m": -0.9, "outer_atoms_move_out_from_slab_middle_A": {"Sr": -0.58}, "moment_within_spheres_of_topmost_atoms_μB": {"Cu": 0.6}, "their_moment_within_spheres_in_the_crystal_μB": {"Cu": 0.66}}, "structure": {"cell": {"a": 7.161, "c": 6.619}, "sites": [["Sr", "3a", 0, 0, 0], ["Cu", "3b", 0, 0, 0.5], ["F", "18h", 0.1162, 0.8838, 0.6681]], "relaxed_in": "r²SCAN", "starting_structure": "a calculated one from the Alexandria database", "slab": {"atoms": 48, "thickness_A": 13.6, "surface_cell": {"a": 6.05, "b": 7.16, "gamma": 90.0}}}, "ground_state": {"method": "r²SCAN", "program": "dft", "energy_above_hull_meV_per_atom": 0, "magnetic_order": "ferromagnetic", "kind_of_order_is_decided_in_this_method": false}, "notes_on_the_results": {"notes": ["Another cut of this face gives 0.66 J/m², as the mean of its two sides.", "The remaining notes are on the crystal's structure and ground state.", "The magnetic order is undecided, since the lowest states are too close to rank with confidence.", "The Cu ions lie on a symmetry axis and, by a rough count from the net moment, may have their d level partly filled. Uniform strains that split it led to no clearly lower state, but no run started from a Jahn–Teller distortion that alternates from ion to ion. So r²SCAN could have missed a gap that needs such a distortion, or an order of the orbitals or charges."]}, "run_times": {"this_property": ["The learned potential PET-OMat, first guess at the structure, which DFT may not use (8 atoms): 11 s on 4 vCPUs (Intel Xeon).", "The learned potential PET-OMat, screening and relaxations of candidate slabs, 3 runs (at most 96 atoms): from 98 s (1 face) to 6.0 min (13 faces) on 16 vCPUs (AMD EPYC), summing to 11 min.", "r²SCAN relaxation in a fixed cell, 4 runs (spin-polarised, cell with vacuum): from 80 s (24 atoms, 48 k-points, 5 steps) to 4.5 min (48 atoms, 36 k-points, 6 steps) on 16 vCPUs (Intel Xeon), summing to 12 min.", "r²SCAN single point, 8 runs (spin-polarised): from 27 s (8 atoms, 2,160 k-points) to 4.8 min (48 atoms, 72 k-points, cell with vacuum) on 16 vCPUs (Intel Xeon), summing to 16 min.", "Together these used 10 vCPU-hours.", "These runs were for 4 cuts of its faces together."]}}